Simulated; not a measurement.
{"formula": "La3Ag3Bi4", "space_group": "I-43d", "property": "band gap", "method": {"name": "HSE06, without phonons or spin–orbit coupling, but for the values that name the coupling", "program": "dft", "known_error": "In our tests on 56 compounds of Tl, Pb or Bi, HSE06 without spin–orbit coupling missed the measured gap by 0.5 eV on average, and was usually too wide."}, "notes": ["HSE06's band edges were sought on its k-mesh, at points where the ground state's bands lie at or near their edges, and where its own levels pointed to a narrower gap. So a place that symmetry doesn't fix is usually taken from those bands, and is only rough.", "The change that spin–orbit coupling makes to the gap is from HSE06 made self-consistent with it.", "In our tests on 16 gaps under 4 eV, HSE06 with the coupling was 0.2 eV narrower than measured on average, and it can be 1 eV narrower in an ionic crystal.", "Coordinates of k are in the reciprocal axes of the conventional cell.", "The remaining notes are on the crystal's structure and ground state.", "The ground state's band edges weren't searched for again with spin–orbit coupling, so its gap with that may be too wide. The ground state's two gaps alone don't show whether spin–orbit coupling has inverted the bands."], "caution": "Some of these results are doubtful; see the notes after them.", "values": {"band_gap_eV": 0.76, "gap_type": "indirect", "valence_top_at": "near k = (0.34, 0, 0)", "conduction_bottom_at": "Γ", "least_direct_gap_eV": 0.92, "least_direct_gap_at": "Γ", "band_gap_with_spin_orbit_eV": 0.47, "least_direct_gap_with_spin_orbit_eV": 0.68}, "structure": {"cell": {"a": 10.351}, "sites": [["La", "12a", 0.375, 0, 0.25], ["Ag", "12b", 0.875, 0, 0.25], ["Bi", "16c", 0.085, 0.085, 0.085]], "relaxed_in": "r²SCAN+rVV10", "starting_structure": "a calculated one from the Alexandria database"}, "ground_state": {"method": "r²SCAN+rVV10", "program": "dft", "energy_above_hull_meV_per_atom": 38, "band_gap_eV": 0.65, "band_gap_with_spin_orbit_eV": 0.41, "magnetic_order": "none"}, "notes_on_the_results": {"notes": ["At their nearest, the two edges' k-points lie 0.21 Å⁻¹ apart.", "In so narrow a gap the coupling may have inverted the bands, which this calculation doesn't check."]}, "run_times": {"this_property": ["HSE06 single point with band energies, 2 runs (20 atoms): 23 s (2×2×2 k-mesh, bands at 1 k-point) and 77 s (3×3×3 k-mesh, bands at 3 k-points) on 16 vCPUs (AMD EPYC).", "HSE06+SOC single point with band energies (20 atoms, 3×3×3 k-mesh, bands at 1 k-point): 4.9 min on 32 vCPUs (AMD EPYC).", "Together these used 3.0 vCPU-hours."]}}